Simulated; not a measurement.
{"formula": "Ni8As2P", "space_group": "Immm", "property": "orbital make-up of the electronic states", "method": {"name": "r²SCAN, with Löwdin's projections of the states", "program": "our DFT code", "known_error": "In our tests on 61 crystals, our DFT code and VASP agreed within 0.05 eV on a centre and 1 point on a share nine times in ten, but another choice of orbitals often changes a share by 10 to 60% of itself, and typically moves a centre by 0.1 eV, or by 0.3 for an early metal's d and 0.7 for a metal's p."}, "notes": ["Our DFT code projects the states on free atoms' orbitals, made orthogonal by Löwdin's method, and our own script averages over energy, so counts and shares are approximate.", "A shell's centre is the mean energy of the middle 80% of its filled states, over all its element's atoms, and its marks are the means around their 10% and 90% points. Its count includes its share of the bonds, so a formally empty shell has one too.", "Energies are from the Fermi level, and states are counted down to −12 eV, or −17 for As 4s, As 4p and P 3p. A shell may have gaps between its marks, so its centre is a mean and needn't be a level. Weight in a distant band can pull a mark far out, and the centre too.", "Densities of states are of both spins, and are converged to about 5%, except beside narrow peaks and in dips. Those at the Fermi level are averaged over about 0.1 eV, so beside a steep edge they take in its tail.", "The rest of the states lies in shells that aren't named, such as most elements' outer s, or in no orbital, as between the atoms. Most metals' empty p shells aren't projected on, so their neighbours' counts and shares take in part of that weight."], "structure": {"cell": {"a": 3.607, "b": 6.63, "c": 10.509}, "sites": [["Ni", "4g", 0, 0.308, 0], ["Ni", "4i", 0, 0, 0.128], ["Ni", "8l", 0, 0.239, 0.3372], ["As", "4j", 0.5, 0, 0.3174], ["P", "2b", 0, 0.5, 0.5]], "relaxed_in": "r²SCAN", "starting_structure": "a calculated one from the Alexandria database"}, "values": {"filled_shells": {"Ni 3d": {"electrons_per_atom": 8.9, "centre_eV": -2.19, "lower_mark_eV": -4.3, "upper_mark_eV": -0.8}, "As 4s": {"electrons_per_atom": 1.6, "centre_eV": -13.02, "lower_mark_eV": -14.1, "upper_mark_eV": -7.9}, "As 4p": {"electrons_per_atom": 3.8, "centre_eV": -5.66, "lower_mark_eV": -7.7, "upper_mark_eV": -2.3}, "P 3p": {"electrons_per_atom": 3.8, "centre_eV": -6.07, "lower_mark_eV": -7.9, "upper_mark_eV": -2.7}}, "states_at_the_fermi_level_per_eV_per_atom": 0.58, "mean_states_per_eV_per_atom_in_ranges_from_the_fermi_level": {"−1.5 to 0 eV": 1.38, "−0.3 to 0 eV": 0.54, "0 to 0.3 eV": 0.54, "0 to 1.5 eV": 0.46}, "shares_at_the_fermi_level_percent": {"Ni 3d": 76, "As 4p": 8, "P 3p": 8, "As 4s": 1, "the rest": 8}, "states_at_the_fermi_level_per_eV_per_atom_of_its_element": {"Ni 3d": 0.6, "As 4s": 0.042, "As 4p": 0.24, "P 3p": 0.48}}, "ground_state": {"method": "r²SCAN", "program": "our DFT code", "energy_above_hull_meV_per_atom": 89, "magnetic_order": "none"}, "notes_on_the_results": {"notes": ["Within 1.5 eV of the Fermi level the density of states, per eV and atom and averaged over about 0.1 eV, is highest (2.58) at the lower end of that range. Within 1.5 eV of the Fermi level it is lowest (0.24) at the upper end of that range.", "The remaining notes are on the crystal's structure and ground state.", "Another structure of this formula, one from Alexandria in space group C2/m, lies 55 meV per atom below the crystal."]}, "run_times": {"this_property": ["Our DFT code, r²SCAN single point with density of states (11 atoms, 11×11×11 k-mesh, 21×21×21 k-mesh for the density of states): 2.1 min on 16 vCPUs (Intel Xeon)."]}}